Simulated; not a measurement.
{"formula": "Rb2HPO4", "space_group": "P2_1", "property": "band gap", "method": {"name": "HSE06, without phonons or spin–orbit coupling, but for the values that name the coupling", "program": "dft"}, "values": {"band_gap_eV": 6.08, "gap_type": "direct", "valence_top_at": "Γ", "conduction_bottom_at": "Γ", "least_direct_gap_eV": 6.08, "band_gap_with_spin_orbit_eV": 6.08}, "structure": {"cell": {"a": 6.064, "b": 7.989, "c": 6.161, "beta": 117.13}, "sites": [["Rb", "2a", 0.0096, 0, 0.4897], ["Rb", "2a", 0.3612, 0.2766, 0.2296], ["H", "2a", 0.4765, 0.9819, 0.0563], ["P", "2a", 0.3191, 0.7421, 0.1171], ["O", "2a", 0.1339, 0.7606, 0.8498], ["O", "2a", 0.2073, 0.7253, 0.2914], ["O", "2a", 0.477, 0.9175, 0.196], ["O", "2a", 0.4886, 0.1048, 0.846]], "relaxed_in": "r²SCAN", "starting_structure": "a guess, made by putting other elements into another crystal's structure, and relaxing or resizing it with learned potentials"}, "ground_state": {"method": "r²SCAN", "program": "dft", "energy_above_hull_meV_per_atom": 0, "band_gap_eV": 5.01, "magnetic_order": "none"}, "notes_on_the_results": {"notes": ["Spin–orbit coupling doesn't change the gap in r²SCAN on this structure, and so is taken not to change HSE06's."], "on_the_method": {"known_error": "In our tests on 19 crystals other than halides to which it gave over 6 eV, HSE06 missed the measured gap, mostly an edge of absorption, by 0.65 eV on average, and was usually too narrow."}}, "run_times": {"this_property": ["HSE06 single point with band energies (16 atoms, 3×3×3 k-mesh, bands at 7 k-points): 12 s on 16 vCPUs (AMD EPYC).", "r²SCAN+SOC single point with band energies (16 atoms, 45 k-points, with a search for the band edges over many further k-points): 34 s on 16 vCPUs (AMD EPYC).", "Together these used 12 vCPU-minutes.", "Of these, the runs added for a study of the band edges with spin–orbit coupling (methods run: r²SCAN+SOC) used 9.1 vCPU-minutes.", "A calculation may also rest on runs that weren't added for it."]}}